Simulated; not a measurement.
{"material": "amorphous Sb₁₂In₁₁Te₇₇", "family": "selector and phase-change alloys", "design": {"base": "Te", "second": "Sb", "second_percent": 12, "third": "In", "third_percent": 11, "fourth": null, "fourth_percent": 0}, "nominal_atomic_percent": {"In": 11.0, "Sb": 12.0, "Te": 77.0}, "method": "One cell of this glass. A learned potential (a NEP) made a melt of about 100 atoms at 1400 K. The DFT code then cooled it on r²SCAN+rVV10's own forces, from 1200 to 300 K at 14 K/ps under 0.3 GPa, at Γ, with large-core PAW datasets, a cutoff of 300 eV, a smearing of 0.15 eV, steps of 12 fs and a loose convergence of the electrons. It then relaxed the atoms and the volume at 0 K, with its usual datasets. One cell's values scatter about the glass's. The load was chosen to bring six trial glasses near their measured densities when a learned potential cooled them. So fast a quench leaves more disorder than a real glass has, and the composition may really crystallise or unmix. The DFT code calculated the cells in r²SCAN+rVV10 at Γ, without spin. A cell counts as relaxed if no force is over 0.15 eV/Å. A learned potential proposes how the ions follow a strain or a field, and directions in which it slides are pinned. That can leave one cell's modulus a fifth too high. The moduli are Voigt's averages, an upper bound. Neighbours are counted within 0.4 Å of the sum of their covalent radii but not across four-membered rings, and their means are over the atoms. The mean bond length averages each kind of bond's median. The formation energy is from the elements' crystals, in the same build and at the same cutoff but on their own k-meshes, with no correction. The electrons' responses are plain r²SCAN's. ε∞ and the Born charges are by perturbation theory, on a shifted 2×2×2 mesh. The spectrum is the DFT code's, of independent electrons on a 2×2×2 mesh, with the empty bands raised by HSE06's shift. Tauc's line is fitted where α is 100,000 to 400,000 per cm. The index is at 1550 nm, from that spectrum alone. The index leaves out the defects' absorption, below the Tauc gap or under 0.25 eV in r²SCAN. From that cut up to the foot of the range of Tauc's fit, or to 0.2 eV above the cut if that is higher, ε₂ is capped by a curve of Tauc's form, (1 − cut/E)², which is scaled to meet the spectrum there, so that ε₂ falls to zero with no step. That shape is a choice. The cut, and the share of ε₂ that the cap keeps, are the whole glass's. A nearly gapless cell's index can be a fifth from the others'. In plain r²SCAN this cell's gap is 0.72 eV at Γ, but 0.62 eV on the spectrum's mesh, so a gap at Γ overstates its band gap.", "check_against_measurements": "None of these values has been checked against measurements.", "atoms_in_the_cell": {"In": 11, "Sb": 13, "Te": 78}, "density_g_per_cm3": 5.649, "youngs_modulus_gpa": null, "mean_coordination": 2.588, "mean_bond_length_angstrom": 2.839, "formation_energy_ev_per_atom": -0.043, "static_dielectric_constant": 29.369, "refractive_index": 3.992, "tauc_gap_ev": 0.918, "bulk_modulus_gpa": null, "shear_modulus_gpa": null, "electronic_dielectric_constant": 14.596, "hse06_gap_between_levels_at_gamma_ev": 1.032, "failures": [], "structure_relaxed_by_dft": {"cubic_cell_side_angstrom": 15.553, "positions_angstrom": {"In": [[4.581, 11.011, 13.551], [4.017, 14.889, 11.773], [2.888, 9.171, 4.917], [10.372, 13.341, 12.603], [13.048, 5.882, 14.225], [2.293, 8.089, 13.307], [4.591, 12.717, 4.239], [5.343, 9.807, 1.753], [2.521, 6.407, 1.58], [1.066, 12.207, 7.425], [2.872, 0.537, 8.153]], "Sb": [[5.271, 3.187, 10.47], [0.821, 5.064, 8.083], [12.678, 3.439, 6.967], [9.297, 5.074, 11.053], [7.527, 0.16, 8.53], [14.926, 5.672, 4.523], [11.629, 9.122, 15.514], [6.993, 13.883, 0.647], [9.972, 2.79, 3.335], [4.075, 2.337, 2.433], [12.94, 9.851, 3.016], [10.739, 9.557, 11.433], [12.103, 2.224, 14.066]], "Te": [[8.924, 14.252, 4.742], [1.196, 1.496, 6.106], [6.176, 15.037, 4.852], [8.623, 11.857, 10.926], [1.575, 3.865, 2.633], [1.071, 8.36, 2.939], [9.211, 2.535, 7.568], [7.814, 11.693, 6.959], [11.359, 0.912, 6.636], [4.451, 12.766, 1.416], [12.666, 12.385, 1.755], [12.994, 7.591, 10.654], [13.875, 3.012, 4.514], [1.214, 5.424, 10.846], [14.923, 0.664, 1.691], [3.025, 4.278, 5.253], [0.567, 9.684, 8.606], [10.684, 6.75, 9.223], [7.42, 2.465, 15.199], [0.04, 9.674, 12.723], [5.339, 2.009, 7.851], [10.785, 8.84, 6.341], [7.812, 3.101, 5.119], [1.704, 11.271, 10.946], [1.814, 11.966, 4.723], [8.558, 12.449, 2.642], [2.694, 8.272, 7.561], [3.777, 13.4, 7.658], [13.276, 3.805, 0.55], [10.438, 6.995, 14.182], [7.316, 11.482, 14.044], [13.663, 10.658, 5.667], [6.756, 0.784, 2.176], [5.517, 13.463, 9.813], [7.137, 9.38, 8.31], [8.723, 4.331, 1.329], [14.764, 14.122, 8.186], [11.885, 14.64, 10.642], [4.986, 4.01, 14.639], [10.207, 9.73, 3.762], [6.358, 6.483, 14.711], [10.508, 5.311, 4.527], [7.874, 9.665, 0.486], [4.719, 6.488, 4.998], [2.622, 12.979, 13.285], [12.057, 12.884, 5.566], [12.423, 10.331, 9.39], [3.19, 1.158, 15.504], [7.264, 4.889, 9.131], [3.878, 5.557, 9.903], [14.386, 1.708, 12.429], [12.093, 11.142, 13.456], [2.355, 1.309, 10.786], [8.326, 7.58, 6.538], [14.123, 14.747, 5.49], [5.265, 6.646, 2.252], [4.309, 9.054, 11.45], [6.627, 7.576, 12.221], [12.582, 6.574, 3.185], [8.356, 1.001, 11.138], [3.093, 9.717, 0.013], [0.963, 14.038, 1.759], [10.68, 2.665, 10.464], [9.48, 15.112, 14.533], [15.046, 12.098, 0.387], [6.282, 15.369, 13.269], [3.026, 0.27, 4.069], [14.996, 2.518, 8.426], [14.985, 14.724, 13.353], [11.945, 15.547, 0.214], [13.596, 4.844, 11.72], [9.83, 12.873, 8.608], [0.732, 2.556, 15.548], [14.167, 13.157, 11.187], [5.627, 10.076, 4.554], [14.335, 8.181, 15.216], [2.075, 5.584, 14.469], [14.088, 6.498, 7.129]]}}, "notes_on_the_results": {"why_null": "Values of youngs_modulus_gpa, bulk_modulus_gpa and shear_modulus_gpa that aren't known to be sound are left out."}, "run_times": ["melt and quench on a learned NEP in LAMMPS, and an anneal on PET-MAD-S 1.6, of which only 4 hot melts are used here, 6 runs (97 to 103 atoms): 614 to 855 s each on 4 vCPUs (Intel Xeon).", "r²SCAN+rVV10 dynamics in the DFT code, for one of a quench's four stages, 16 runs (97 to 103 atoms): 176 to 284 s each on one H100.", "r²SCAN+rVV10 relaxation, 4 runs (97 to 103 atoms): 105 to 175 s each on 8 vCPUs (AMD EPYC).", "r²SCAN optical spectrum and HSE06 levels in the DFT code, 4 runs (97 to 103 atoms): 242 to 465 s each on 16 vCPUs (Intel Xeon).", "r²SCAN+rVV10 elastic constants in the DFT code, with the ions' moves proposed by the learned potential PET-MAD-S 1.6, 4 runs (97 to 103 atoms): 174 to 476 s each on 16 vCPUs (AMD EPYC, Intel Xeon).", "r²SCAN response to a field in the DFT code, 3 runs (97 to 103 atoms): 26 to 30 s each on one H100.", "r²SCAN+rVV10 force constants in the DFT code, along moves proposed by the learned potential PET-MAD-S 1.6, 3 runs (97 to 103 atoms): 115 to 298 s each on 16 vCPUs (AMD EPYC, Intel Xeon)."]}